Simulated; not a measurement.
{"formula": "La6SnSe3S2", "space_group": "C2/m", "property": "band gap", "method": {"name": "HSE06, without phonons or spin–orbit coupling, but for the values that name the coupling", "program": "dft", "known_error": "In our tests HSE06 closed several narrow gaps, of up to 0.3 eV, and an optical one of 0.75 eV. A zero can also be false where the real crystal has a lower symmetry."}, "notes": ["The calculation keeps the crystal's symmetry, so it could miss a gap that needs orbitals or charges to order, or atoms to pair."], "structure": {"cell": {"a": 18.842, "b": 4.322, "c": 8.629, "beta": 103.59}, "sites": [["La", "4i", 0.1697, 0, 0.0956], ["La", "4i", 0.1704, 0, 0.5755], ["La", "4i", 0.4954, 0, 0.7405], ["Sn", "2a", 0, 0, 0], ["Se", "2c", 0, 0, 0.5], ["Se", "4i", 0.3355, 0, 0.1691], ["S", "4i", 0.3313, 0, 0.6637]], "relaxed_in": "r²SCAN+rVV10", "starting_structure": "a calculated one from the Alexandria database"}, "values": {"band_gap_eV": 0.0, "band_gap_with_spin_orbit_eV": 0.0}, "ground_state": {"method": "r²SCAN+rVV10", "program": "dft", "energy_above_hull_meV_per_atom": 37, "band_gap_eV": 0.0, "band_gap_with_spin_orbit_eV": 0.0, "magnetic_order": "none"}, "notes_on_the_results": {"notes": ["When HSE06 is made self-consistent with spin–orbit coupling, there is still no gap."]}, "run_times": {"this_property": ["HSE06 single point with band energies (12 atoms, 80 k-points, bands at 12 k-points): 38 s on 32 vCPUs (AMD EPYC).", "r²SCAN+SOC single point with band energies (12 atoms, 96 k-points, with a search for the band edges over many further k-points): 1.9 min on 16 vCPUs (AMD EPYC).", "HSE06+SOC single point with band energies (12 atoms, 80 k-points, bands at 4 k-points): 9.4 min on 16 vCPUs (AMD EPYC).", "r²SCAN single point (12 atoms, 36 k-points): 16 s on 4 vCPUs (AMD EPYC).", "r²SCAN single point (12 atoms, 288 k-points): 16 s on 16 vCPUs (AMD EPYC).", "r²SCAN single point with band energies (12 atoms, 135 k-points, bands at 196 k-points): 22 s on 16 vCPUs (AMD EPYC).", "Together these used 3.6 vCPU-hours."]}}